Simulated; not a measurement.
{"formula": "CuMgP2O7", "space_group": "P-1", "property": "effective masses", "method": {"name": "r²SCAN without spin–orbit coupling or phonons, as the bare bands' conductivity masses, averaged over each edge's carriers at 300 K", "program": "The DFT code and BoltzTraP2 26.3.1", "known_error": "We have no test on magnets or on bands as narrow as its electrons' and holes', whose masses depend strongly on the functional, and whose real carriers often hop as small polarons."}, "notes": ["A carrier's mass is the harmonic mean over directions.", "The distance to the next band is the least at one k-point, among the states within 0.1 eV of the edge.", "The moments are held in their order, which a real crystal may have lost at 300 K. Another order, even of nearly the same energy, can halve or double a heavy mass.", "Values are capped at 50 mₑ. A heavier mass is only rough, and the interpolation's noise can make it far too light.", "The remaining notes are on the crystal's structure and ground state.", "r²SCAN can choose the wrong magnetic order, or give one to a crystal that really has none."], "caution": "Some of these results are doubtful; see the notes after them.", "structure": {"cell": {"a": 5.335, "b": 6.338, "c": 7.427, "alpha": 81.4, "beta": 88.22, "gamma": 71.82}, "sites": [["Cu", "2i", 0.2262, 0.3403, 0.3194], ["Mg", "2i", 0.1686, 0.8422, 0.8544], ["P", "2i", 0.2703, 0.3026, 0.8781], ["P", "2i", 0.3228, 0.8099, 0.4107], ["O", "2i", 0.1009, 0.1513, 0.9283], ["O", "2i", 0.1024, 0.5485, 0.8217], ["O", "2i", 0.1484, 0.0458, 0.3309], ["O", "2i", 0.2023, 0.6298, 0.3903], ["O", "2i", 0.4046, 0.2282, 0.6928], ["O", "2i", 0.4074, 0.8045, 0.608], ["O", "2i", 0.4751, 0.2805, 0.0197]], "relaxed_in": "r²SCAN", "starting_structure": "a calculated one from the Materials Project"}, "values": {"electron_mass_mₑ": 30, "electron_masses_by_direction_mₑ": {"at 7° from the normal to the ac plane": 13, "at 16° from a": "over 50", "at 16° from the normal to the ab plane": "over 50"}, "electron_density_of_states_mass_mₑ": 15, "effective_density_of_conduction_states_at_300_K_per_cm3": 1.4e+21, "distance_to_the_next_conduction_band_of_its_spin_eV": 0.02, "hole_mass_mₑ": 8.3, "hole_masses_by_direction_mₑ": {"at 2° from c": 3.6, "at 5° from [1−10]": 13, "at 13° from [110]": "over 50"}, "hole_density_of_states_mass_mₑ": 7.5, "effective_density_of_valence_states_at_300_K_per_cm3": 5.1e+20, "distance_to_the_next_valence_band_of_its_spin_eV": 0.08}, "ground_state": {"method": "r²SCAN", "program": "dft", "energy_above_hull_meV_per_atom": 0, "magnetic_order": "antiferromagnetic"}, "notes_on_the_results": {"notes": ["Electrons: 13.0 mₑ at 7° from the normal to the ac plane, 61 at 16° from a and 160 at 16° from the normal to the ab plane, with a harmonic mean of 30.2. Their density-of-states mass, with all bands and valleys, is 14.9 mₑ. At the edge's own wavevector, the next band of its spin lies 0.12 eV higher. Among the states within 0.1 eV of the edge, that vertical distance falls to about 0.02 eV.", "Holes: 3.61 mₑ at 2° from c, 12.9 at 5° from [1−10] and 130 at 13° from [110], with a harmonic mean of 8.29. Their density-of-states mass, with all bands and valleys, is 7.46 mₑ. At the edge's own wavevector, the next band of its spin lies 0.18 eV lower. Among the states within 0.1 eV of the edge, that vertical distance falls to about 0.08 eV.", "The gap of these bands, 1.73 eV, is well under HSE06's, 4.21, but HSE06 can overstate the gaps of such compounds, so either may be the nearer.", "The magnetic cell is twice as large as the crystal's primitive cell. That folds the bands, so the next band can be the same one, brought from another wavevector.", "The remaining notes are on the crystal's structure and ground state.", "Learned potentials relaxed some other structures of this formula and put them higher, and DFT didn't calculate them, so one may still be lower.", "Without a U, the gap in r²SCAN of a compound with moments on an open d shell can be several times too narrow."]}, "run_times": {"this_property": ["r²SCAN single point with band energies, 7 runs (44 atoms, 84 k-points, spin-polarised): from 70 s (bands at 62 k-points) to 2.2 min (bands at 160 k-points) on 16 vCPUs (AMD EPYC), summing to 13 min.", "BoltzTraP2, band interpolation and Boltzmann transport (44 atoms, 16 bands, 324 irreducible k-points): 5 s on 4 vCPUs (AMD EPYC).", "Together these used 3.5 vCPU-hours."]}}